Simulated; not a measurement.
{"formula": "Sc3ZrRh4", "space_group": "R-3m", "property": "relaxed structure and formation energy", "method": {"name": "r²SCAN", "program": "dft", "known_error": "On alloys and other crystals with few anions or none in our tests, it missed measured formation enthalpies by 0.05 eV per atom and volumes by 1.5% on average. Its competing phases and elements may have used any of our builds. Put on one zero, their energies agreed within 0.13 meV per atom in nine of ten, but about one magnetic run in fifty ended in another state."}, "notes": ["A learned potential took the relaxation's first steps, and DFT finished it. No distortion of lower symmetry was looked for, except any that an order of spins or orbitals brings, so the crystal may be unstable against one.", "The hull is built from a list of measured and predicted phases of these elements, in the same method. Most of those were relaxed by a learned potential and then loosely by DFT, which in a few left the potential's cell as it was.", "In our tests the cohesive energies of 22 transition metals missed by 0.4 eV per atom on average, and a compound carries its elements' errors in proportion.", "The states at the Fermi level are averaged over about 0.1 eV.", "A label such as Sc1 counts that element's sites, in the structure's order.", "The formation energy is relative to hcp Sc (ferromagnetic in r²SCAN, unlike the real metal; the moments lower that metal by about 40 meV per Sc atom), ω-Zr (lower in r²SCAN than its usual form) and fcc Rh.", "Our list of phases has no other structure of this formula, so none was compared."], "structure": {"cell": {"a": 4.574, "c": 22.395}, "sites": [["Sc", "3a", 0, 0, 0], ["Sc", "6c", 0, 0, 0.252], ["Zr", "3b", 0, 0, 0.5], ["Rh", "6c", 0, 0, 0.1262], ["Rh", "6c", 0, 0, 0.3761]], "relaxed_in": "r²SCAN", "before_relaxation": {"source": "a calculated one from the Alexandria database", "space_group": "R-3m", "cell": {"a": 4.601, "c": 22.516}, "sites": [["Sc", "3a", 0, 0, 0], ["Sc", "6c", 0, 0, 0.2519], ["Zr", "3b", 0, 0, 0.5], ["Rh", "6c", 0, 0, 0.126], ["Rh", "6c", 0, 0, 0.3759]]}}, "values": {"formation_energy_eV_per_atom": -1.01, "energy_above_hull_meV_per_atom": 14, "cohesive_energy_eV_per_atom": 5.95, "band_gap_eV": 0.0, "states_at_fermi_level_per_eV_per_atom": 0.66, "unenhanced_sommerfeld_coefficient_mJ_per_K2_per_mol_of_atoms": 1.55, "density_g_per_cm3": 7.83, "volume_Å3_per_atom": 16.9, "magnetic_order": "none", "dimensions_of_bonding": 3, "is_polar": false, "nearest_neighbours_Å": {"Zr–Rh": 2.77, "Sc–Rh": 2.78}, "neighbours": {"Sc1": "8 Rh (6 at 2.81 and 2 at 2.83 Å) and 6 Sc at 3.21 Å", "Sc2": "8 Rh (4 at 2.78, 1 at 2.82 and 3 at 2.83 Å), 3 Sc at 3.21 Å and 3 Zr at 3.26 Å", "Zr": "8 Rh (2 at 2.77 and 6 at 2.79 Å) and 6 Sc at 3.26 Å", "Rh1": "3 Zr at 2.79 Å, 5 Sc (1 at 2.82 and 4 at 2.83 Å) and 6 Rh (3 at 3.20 and 3 at 3.23 Å)", "Rh2": "1 Zr at 2.77 Å, 7 Sc (4 at 2.78 and 3 at 2.81 Å) and 6 Rh (3 at 3.23 and 3 at 3.26 Å)"}, "lowest_mixture_of_other_formulas": [{"formula": "ScRh", "space_group": "Pm-3m", "share_of_atoms": 0.75, "formation_energy_eV_per_atom": -1.075, "structure_is_from": "the Materials Project"}, {"formula": "ZrRh", "space_group": "Pnma", "share_of_atoms": 0.25, "formation_energy_eV_per_atom": -0.871, "structure_is_from": "the Materials Project"}], "energy_above_that_mixture_meV_per_atom": 14}, "notes_on_the_results": {"notes": ["No lower state came from starting with parallel or opposed spins. The first, coarse run had moments, which died in the relaxation."]}, "run_times": {"relaxation_and_ground_state": ["The learned potential PET-MAD, first guess at the structure, which DFT may not use (8 atoms): 11 s on 4 vCPUs (AMD EPYC).", "r²SCAN single point, 11 runs: from 6 s (8 atoms, 256 k-points, light settings) to 17 s (16 atoms, 128 k-points, spin-polarised, light settings) on 4 vCPUs (AMD EPYC), summing to 2.2 min.", "r²SCAN relaxation, 2 runs (8 atoms, 256 k-points, spin-polarised, 5 steps): 12 s each on 16 vCPUs (AMD EPYC).", "r²SCAN single point with band energies (8 atoms, 392 k-points, bands at 154 k-points): 17 s on 4 vCPUs (AMD EPYC).", "Together these used 17 vCPU-minutes."]}}